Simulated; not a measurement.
{"formula": "Ag", "space_group": "Fm-3m", "property": "sound speeds, the Debye temperature, and rough estimates of the thermal conductivity", "method": {"name": "Christoffel's equation for sound, starting from the crystal as relaxed in PBE", "program": "dft", "run_in": "PBE", "by_quantity": ["Debye temperature, longitudinal speed of sound, transverse speed of sound: PBE, from the elastic constants"], "in_general": "The elastic constants, from strained cells in the ground state's own method, give the speeds and the Debye temperature. Cahill's model gives the conductivity of a glass, and Slack's formula a rough one for the crystal, with no scattering calculated and the anharmonicity guessed from Poisson's ratio. In our test on 51 measured crystals, with r²SCAN's elastic constants, Slack's was typically off by a factor of 2.6, either way. The ground state's own program gives the stresses. Our own scripts fit the elastic constants to them, and apply the published formulas."}, "values": {"longitudinal_sound_speed_of_a_polycrystal_in_km/s": 3.57, "shear_sound_speed_of_a_polycrystal_in_km/s": 1.65, "Debye_mean_of_the_sound_speeds_in_km/s": 1.83, "highest_sound_speed_in_any_direction_in_km/s": 3.82, "lowest_sound_speed_in_any_direction_in_km/s": 1.22, "acoustic_impedance_of_a_polycrystal_in_MRayl": 35.8, "Debye_temperature_from_the_elastic_constants_in_K": 209, "least_lattice_thermal_conductivity_at_300_K_by_Cahill's_model_in_W/(m_K)": 0.53, "lattice_thermal_conductivity_at_300_K_by_Slack's_formula_in_W/(m_K)": null}, "structure": {"cell": {"a": 4.149}, "sites": [["Ag", "4a", 0, 0, 0]], "relaxed_in": "PBE", "starting_structure": "a measured one from the Crystallography Open Database"}, "notes_on_the_results": {"notes": ["Sound, from the elastic constants by the DFT code's PBE: in a polycrystal 3.57 km/s lengthwise and 1.65 in shear, from a bulk modulus of 91.2 GPa, a shear modulus of 27.4 GPa and a density of 10.03 g/cm³. Its acoustic impedance is 35.8 MRayl.", "The three waves' speeds in km/s are 3.32, 2.03 and 2.03 along a. Over all directions they range from 1.22 to 3.82.", "Debye temperature: 209 K, from a mean speed of 1.83 km/s, which is over the single crystal's directions and weights the slowest waves most.", "Cahill's model gives 0.53 W/(m K) at 300 K for the conductivity that its lattice would have as a glass, which is roughly the least that it could have.", "In PBE it is a metal, whose electrons carry and scatter heat, so Slack's estimate is left out."]}, "run_times": {"this_calculation": ["PBE relaxation in a fixed cell for the elastic constants, 2 runs (1 atom, 28×28×28 k-mesh, 1 step): 6 s each on 4 vCPUs (AMD EPYC)."]}}